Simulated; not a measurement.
{"formula": "MnSb2O6", "space_group": "P-31m", "property": "dielectric response", "method": {"name": "r²SCAN+U (U = 1.7 eV on Mn) finite displacements for the vibrations and the Born charges, by forces and Berry phases, and HSE06 perturbation theory for the electronic permittivity, at 0 K, in its magnetic order", "program": "dft", "known_error": "In our tests of this method on magnetic insulators in which HSE06 gave a value, most of them with a U, the electronic permittivity was typically 5% from the measured one (12 crystals, whose mean errors reached 10%), and the static one typically 7% (15, many measured at room temperature, whose mean errors reached 21%)."}, "notes": ["Perturbation theory here doesn't take r²SCAN with spin, so the electronic permittivity is HSE06's, on the same structure.", "The indices and the reflectance, at normal incidence, hold well below the gap and above the vibrations, and the polarisability is by Clausius and Mossotti's relation. A single permittivity is a mean over directions, and the single index and the reflectance follow from the mean electronic permittivity. The principal indices are listed lowest first, and the birefringence is their spread.", "Tensors have x along a and y in the plane of a and b, and a Born tensor is that of the atom at its site's listed position, with a row for each direction of the field.", "The listed frequencies are harmonic, at Γ and transverse, with each degenerate set given once. Stability away from Γ wasn't calculated.", "The values leave out spin–orbit coupling.", "The remaining notes are on the crystal's structure and ground state.", "A real form can lie above another if it is made at high pressure or temperature. DFT can also misrank two forms, as r²SCAN puts rutile above anatase, and hcp Co above bcc.", "In our tests on oxides of divalent Mn or Ni, the gap in r²SCAN with a U was mostly too narrow, by up to 1.8 eV.", "r²SCAN+U can choose the wrong magnetic order, or give one to a crystal that really has none."], "caution": "The crystal's structure or ground state is in some doubt; see the notes after the results.", "structure": {"cell": {"a": 5.219, "c": 4.66}, "sites": [["Mn", "1a", 0, 0, 0], ["Sb", "2d", "1/3", "2/3", 0.5], ["O", "6k", 0.3576, 0, 0.2698]], "relaxed_in": "r²SCAN+U (U = 1.7 eV on Mn)", "starting_structure": "a measured one from the Crystallography Open Database"}, "values": {"static_permittivity": 10.7, "electronic_permittivity": 3.68, "ionic_permittivity": 7.0, "refractive_index": 1.92, "principal_refractive_indices": [1.809, 1.972, 1.972], "birefringence": 0.163, "reflectance_below_the_gap": 0.099, "electronic_polarisability_Å3_per_formula_unit": 12.4, "static_permittivity_tensor": [[11.3, 0, 0], [0, 11.3, 0], [0, 0, 9.5]], "electronic_permittivity_tensor": [[3.89, 0, 0], [0, 3.89, 0], [0, 0, 3.27]], "born_charges_e": [{"site": "Mn", "mean": 2.69, "tensor": [[2.58, 0, 0], [0, 2.58, 0], [0, 0, 2.91]]}, {"site": "Sb", "mean": 4.43, "tensor": [[5.02, 0, 0], [0, 5.02, 0], [0, 0, 3.24]]}, {"site": "O", "mean": -1.92, "tensor": [[-1.76, 0, -0.43], [0, -2.44, 0], [-0.52, 0, -1.57]]}], "infrared_active_frequencies_cm-1": [159, 163, 277, 316, 523, 554, 561], "permittivity_that_each_adds": [1.55, 1.5, 0.0, 1.78, 1.43, 0.53, 0.22], "other_optical_frequencies_cm-1": [127, 263, 325, 373, 524, 580, 645, 649, 657], "highest_polar_longitudinal_frequency_cm-1": 709}, "ground_state": {"method": "r²SCAN+U", "program": "dft", "energy_above_hull_meV_per_atom": 27, "magnetic_order": "antiferromagnetic"}, "notes_on_the_results": {"notes": ["Of the 7.00 that the ions add to the mean permittivity, 1.78 comes from the vibration at 316 cm⁻¹ (kinetic energy 87% O and 13% Sb), 1.55 from that at 159 cm⁻¹ (79% Mn and 16% O) and 1.50 from that at 163 cm⁻¹ (86% Mn and 10% Sb). The polar vibrations' mean frequency, weighted by what each adds and taken over inverse squares, is 221 cm⁻¹.", "The lowest optical vibration's kinetic energy is 94% Sb, and the highest one's 100% O.", "The structure's symmetry forbids piezoelectricity.", "For comparison, the crystal was relaxed again and calculated wholly in PBEsol, with a U of 3.9 eV on Mn. Its volume there is 0.5% larger. That gives a mean electronic permittivity of 4.25 and a static one of 11.9, with the lowest vibration at 120 cm⁻¹. That relaxation, and any run in PBEsol with phonons or Berry phases, count in this record's times, but not in its values.", "The remaining notes are on the crystal's structure and ground state.", "The crystal lies 27 meV per atom above another structure of this formula, a measured one (COD 1530956) in space group P321.", "In rougher runs, whose k-points may differ, another magnetic order has nearly the lowest one's energy, and a gap in r²SCAN+U that is about 0.3 eV narrower."]}, "run_times": {"this_property": ["r²SCAN+U finite-difference Γ-point phonons with their ground state (18 atoms, 75 k-points, spin-polarised): 2.9 min on 16 vCPUs (AMD EPYC).", "r²SCAN+U single point with Berry-phase polarisation (18 atoms, 144 k-points, spin-polarised): 44 s on 4 vCPUs (AMD EPYC).", "r²SCAN+U single point with Berry-phase polarisation, 6 runs (18 atoms, 144 k-points, spin-polarised): 67 s to 2.5 min each on 16 vCPUs, summing to 9.2 min.", "HSE06 single point (18 atoms, 32 k-points, spin-polarised): 24 s on 16 vCPUs (AMD EPYC).", "HSE06 DFPT permittivity and Born charges with their ground state (18 atoms, 32 k-points, 144-point k-mesh for the field's response in a reduced basis, 18-point k-mesh for the exact exchange in that response, spin-polarised): 31 min on 32 vCPUs (AMD EPYC).", "PBEsol+U single point, 2 runs (18 atoms, spin-polarised): 5 s (48 k-points) and 15 s (196 k-points) on 4 vCPUs (AMD EPYC).", "PBEsol+U relaxation (18 atoms, 48 k-points, spin-polarised, 6 steps): 15 s on 4 vCPUs (AMD EPYC).", "PBEsol+U single point with band energies (18 atoms, 196 k-points, bands at 51 k-points, spin-polarised): 9 s on 16 vCPUs (AMD EPYC).", "PBEsol+U single point with band energies (18 atoms, 196 k-points, bands at 3 k-points, spin-polarised): 14 s on 4 vCPUs (AMD EPYC).", "PBEsol+U DFPT Γ-point phonons, permittivity and Born charges with their ground state (18 atoms, 75 k-points, 144-point k-mesh for the field's response in a reduced basis, spin-polarised): 5.6 min on 16 vCPUs (AMD EPYC).", "Together these used 21 vCPU-hours."]}}